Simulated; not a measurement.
{"formula": "ScAgAu4", "space_group": "C2/m", "property": "optical response and colour of a metal", "method": {"name": "r²SCAN", "program": "dft", "known_error": "In our tests on 21 metals, its reflectance near 633 nm missed the measured one by 4 percentage points in the median, but by 19 to 28 in copper, TiN and AuAl₂, and in an earlier test by 38 in VN."}, "notes": ["The spectrum is that of independent particles, without local fields or spin–orbit coupling. The free electrons' damping isn't calculated, but taken as 0.1 eV. The transitions between bands are smeared by 0.1 eV, and their lifetimes, which would smooth peaks and dips, are left out.", "A reflectance is a flat surface's at normal incidence, and the colour is that of its mirror reflection in daylight. They and ε are means over polarisations. The film is free-standing and has that mean ε, and the sunlight is AM1.5G. The sphere is far smaller than the wavelength, and a value for a range is a mean over photon energy. The dip is the lowest clear local minimum from 390 to 750 nm, and its place is only rough.", "r²SCAN puts the filled d bands of Au too high, so any transitions from them begin too low, in a true metal by some tenths of an eV.", "The lowest plasmon is taken as the first energy at which ε₁ rises through zero with an ε₂ under 2, or under 5 if that zero is sharp."], "values": {"unscreened_plasma_energy_of_free_electrons_eV": 5.24, "least_unscreened_plasma_energy_over_polarisations_eV": 4.76, "polarisation_of_plasmon_and_onset": "in the direction in which the crystal conducts best", "lowest_plasmon_eV": null, "interband_onset_eV": null, "reflectance_percent": {"450 nm": 39, "550 nm": 46, "633 nm": 54, "650 nm": 56}, "permittivity_at_633_nm": {"ε1": -3.4, "ε2": 13}, "dip_in_reflectance": {"wavelength_nm": 440, "reflectance_percent": 39}, "interband_ε2": {"0.5 eV": 55, "0.75 eV": 41, "1 eV": 26, "1.25 eV": 27, "1.5 eV": 18, "2 eV": 12, "3 eV": 13, "5 eV": 6.9}, "plasmonic_quality_−ε1/ε2_at_633_nm": 0.27, "colour_CIELAB": {"L*": 74, "a*": 5, "b*": 9, "C*": 10}, "sunlight_absorbed_by_an_opaque_piece_percent": 40, "daylight_through_a_10_nm_film_percent": 37, "width_of_hyperbolic_range_eV": 0.0, "absorption_of_a_small_sphere_in_water_um2_per_um3": {"400 to 700 nm": 19, "700 to 1350 nm": 6.1}, "mean_interband_ε2_from_800_to_2500_nm": 32}, "structure": {"cell": {"a": 9.338, "b": 3.778, "c": 6.531, "beta": 109.84}, "sites": [["Sc", "2a", 0, 0, 0], ["Ag", "2c", 0, 0, 0.5], ["Au", "4i", 0.3351, 0, 0.1663], ["Au", "4i", 0.3379, 0, 0.6707]], "relaxed_in": "r²SCAN", "starting_structure": "a calculated one from the Alexandria database"}, "ground_state": {"method": "r²SCAN", "program": "dft", "energy_above_hull_meV_per_atom": 71, "magnetic_order": "none"}, "notes_on_the_results": {"notes": ["The free electrons' plasma energy is 5.24 eV (5.6 nearly perpendicular to the ab plane, 5.4 at 3° from a and 4.8 along b). The plasmon is given for light polarised in the direction in which the crystal conducts best. That polarisation's ε₁ first rises through zero at 2.37 eV, but with an ε₂ of 6.9 that is too damped to count as a plasmon. That polarisation has no plasmon up to 23 eV.", "Up to 8 eV, the mean ε₂ of the transitions between bands has a local peak of 16 at 3.3 eV. For light polarised in the direction in which the crystal conducts best, the ε₂ of the transitions between bands is already over 1 at 0.3 eV, the lowest energy that is looked at, so no onset is given.", "At 633 nm, by axis, ε is −8.3 + 9.5i at 8° from c, −2.8 + 15i along b and 0.97 + 14i nearly perpendicular to the bc plane. Depending on the polarisation, the reflectance runs from 47 to 64%, a contrast of 17 points.", "Between 0.5 and 5 eV, a small sphere of it in water absorbs with its most prominent peak at 2.30 eV, where its cross-section for each volume is 23 μm² per μm³ and ε is −2.1 + 7.1i for the polarisation that absorbs most. By 5 eV that cross-section has risen further, to 74. The sphere's plasmon needs ε₁ near −3.5 and a small ε₂.", "From 1.84 eV to 2.48 eV, ε₁ is negative for one polarisation and positive for another, and that is the widest of several such stretches. But to count as hyperbolic it has to be larger in size than ε₂ in both, and no such range is 0.05 eV wide. Within that stretch it comes nearest at 2.33 eV, where ε is −2.0 + 7.6i at 7° from c and 3.0 + 12i nearly perpendicular to the bc plane."]}, "run_times": {"this_property": ["r²SCAN single point with independent-particle optics (6 atoms, 576 k-points, 288-point k-mesh for the optics, 93 bands, k·p interpolation between the k-points): 2.8 min on 4 vCPUs (Intel Xeon)."]}}